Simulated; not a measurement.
{"formula": "Ba2MnTe3", "space_group": "Pnma", "property": "infrared spectrum", "method": {"name": "r²SCAN+rVV10, from the harmonic vibrations at Γ and the Born charges, with those charges from Berry phases, and with the electronic permittivity in HSE06", "program": "dft", "known_error": "In our tests of r²SCAN on 200 measured infrared and Raman lines of 41 crystals, half of the frequencies were within 1.6% and nine in ten within 7%, soft ones worst, but no intensity was compared with a measurement; none of those tests was on a magnet."}, "notes": ["By symmetry, the optical modes are 12Ag + 6B1g + 12B2g + 6B3g, seen in Raman spectra alone; 11B1u + 5B2u + 11B3u, seen in infrared spectra alone; and 6Au, seen in neither.", "Only a few kinds of bond are examined in naming a mode's motion, so it may also stretch others.", "The magnetic order has less symmetry than the atoms, and the modes are averaged over its domains, so any splitting that it causes is left out.", "The lines are at their harmonic, transverse frequencies. Stability away from Γ wasn't calculated. Intensities are areas, averaged over directions and for a mole of the formula as it's written. A relative one has the largest as 100, and is null where symmetry forbids the line. Brackets give the direction of the field that is absorbed. Only the main shares of the kinetic energy are given.", "The values leave out spin–orbit coupling.", "The remaining notes are on the crystal's structure and ground state.", "Without a U, the gap in r²SCAN+rVV10 of a compound with moments on an open d shell can be several times too narrow.", "With spin–orbit coupling a gap in r²SCAN+rVV10 is usually too narrow, so it needn't be nearer the real one than the gap without.", "r²SCAN+rVV10 can choose the wrong magnetic order, or give one to a crystal that really has none."], "caution": "Some of these results are doubtful; see the notes after them.", "structure": {"cell": {"a": 9.706, "b": 4.737, "c": 18.956}, "sites": [["Ba", "4c", 0.0805, 0.25, 0.2121], ["Ba", "4c", 0.2481, 0.25, 0.9583], ["Mn", "4c", 0.1309, 0.25, 0.6354], ["Te", "4c", -0.0001, 0.25, 0.3993], ["Te", "4c", 0.186, 0.25, 0.7757], ["Te", "4c", 0.3802, 0.25, 0.5714]], "relaxed_in": "r²SCAN+rVV10", "starting_structure": "a measured one from the Crystallography Open Database"}, "values": {"infrared_active_lines": 27, "strongest_line_cm-1": 105, "its_intensity_km_per_mol": 152, "total_intensity_km_per_mol": 852, "highest_polar_longitudinal_frequency_cm-1": 201, "lines": [{"frequency_cm-1": 28, "symmetry": "Ag", "relative_intensity": null, "raman_active": true, "kinetic_energy": "Te 49%, Ba 47%"}, {"frequency_cm-1": 30, "symmetry": "Au", "relative_intensity": null, "raman_active": false, "kinetic_energy": "Te 51%, Ba 41%"}, {"frequency_cm-1": 31, "symmetry": "B1g", "relative_intensity": null, "raman_active": true, "kinetic_energy": "Te 57%, Ba 39%"}, {"frequency_cm-1": 32, "symmetry": "B1u (∥ c)", "relative_intensity": 0, "raman_active": false, "kinetic_energy": "Te 54%, Ba 36%"}, {"frequency_cm-1": 44, "symmetry": "B3u (∥ a)", "relative_intensity": 0, "raman_active": false, "kinetic_energy": "Ba 51%, Te 46%"}, {"frequency_cm-1": 44, "symmetry": "B2g", "relative_intensity": null, "raman_active": true, "kinetic_energy": "Ba 48%, Te 47%"}, {"frequency_cm-1": 48, "symmetry": "B3g", "relative_intensity": null, "raman_active": true, "kinetic_energy": "Ba 60%, Te 39%"}, {"frequency_cm-1": 48, "symmetry": "Ag", "relative_intensity": null, "raman_active": true, "kinetic_energy": "Ba 55%, Te 41%"}, {"frequency_cm-1": 49, "symmetry": "B1g", "relative_intensity": null, "raman_active": true, "kinetic_energy": "Ba 57%, Te 39%"}, {"frequency_cm-1": 50, "symmetry": "B2u (∥ b)", "relative_intensity": 0, "raman_active": false, "kinetic_energy": "Te 51%, Ba 49%"}, {"frequency_cm-1": 53, "symmetry": "Ag", "relative_intensity": null, "raman_active": true, "kinetic_energy": "Te 46%, Ba 42%"}, {"frequency_cm-1": 54, "symmetry": "B2g", "relative_intensity": null, "raman_active": true, "kinetic_energy": "Te 63%, Ba 21%, Mn 16%"}, {"frequency_cm-1": 58, "symmetry": "B3u (∥ a)", "relative_intensity": 0, "raman_active": false, "kinetic_energy": "Te 75%"}, {"frequency_cm-1": 58, "symmetry": "B2g", "relative_intensity": null, "raman_active": true, "kinetic_energy": "Ba 56%, Te 35%"}, {"frequency_cm-1": 60, "symmetry": "Ag", "relative_intensity": null, "raman_active": true, "kinetic_energy": "Te 66%, Ba 19%"}, {"frequency_cm-1": 61, "symmetry": "B3g", "relative_intensity": null, "raman_active": true, "kinetic_energy": "Te 67%, Mn 27%"}, {"frequency_cm-1": 62, "symmetry": "B3u (∥ a)", "relative_intensity": 1, "raman_active": false, "kinetic_energy": "Ba 60%, Te 40%"}, {"frequency_cm-1": 66, "symmetry": "B1u (∥ c)", "relative_intensity": 9, "raman_active": false, "kinetic_energy": "Te 81%"}, {"frequency_cm-1": 68, "symmetry": "Au", "relative_intensity": null, "raman_active": false, "kinetic_energy": "Te 65%, Mn 20%, Ba 15%"}, {"frequency_cm-1": 68, "symmetry": "B1g", "relative_intensity": null, "raman_active": true, "kinetic_energy": "Te 69%, Mn 22%"}, {"frequency_cm-1": 69, "symmetry": "B3u (∥ a)", "relative_intensity": 2, "raman_active": false, "kinetic_energy": "Te 69%, Ba 20%"}, {"frequency_cm-1": 69, "symmetry": "B2u (∥ b)", "relative_intensity": 3, "raman_active": false, "kinetic_energy": "Te 66%, Mn 22%"}, {"frequency_cm-1": 69, "symmetry": "B2g", "relative_intensity": null, "raman_active": true, "kinetic_energy": "Te 77%, Ba 20%"}, {"frequency_cm-1": 76, "symmetry": "B1u (∥ c)", "relative_intensity": 2, "raman_active": false, "kinetic_energy": "Te 53%, Ba 35%"}, {"frequency_cm-1": 78, "symmetry": "Ag", "relative_intensity": null, "raman_active": true, "kinetic_energy": "Te 54%, Ba 37%"}, {"frequency_cm-1": 78, "symmetry": "Au", "relative_intensity": null, "raman_active": false, "kinetic_energy": "Ba 61%, Te 39%"}, {"frequency_cm-1": 80, "symmetry": "B3g", "relative_intensity": null, "raman_active": true, "kinetic_energy": "Ba 76%, Te 21%"}, {"frequency_cm-1": 81, "symmetry": "B3g", "relative_intensity": null, "raman_active": true, "kinetic_energy": "Te 84%, Ba 16%"}, {"frequency_cm-1": 81, "symmetry": "B1u (∥ c)", "relative_intensity": 14, "raman_active": false, "kinetic_energy": "Ba 63%, Te 32%"}, {"frequency_cm-1": 81, "symmetry": "B3u (∥ a)", "relative_intensity": 23, "raman_active": false, "kinetic_energy": "Ba 62%, Te 31%"}, {"frequency_cm-1": 82, "symmetry": "Au", "relative_intensity": null, "raman_active": false, "kinetic_energy": "Te 61%, Ba 36%"}, {"frequency_cm-1": 86, "symmetry": "B2g", "relative_intensity": null, "raman_active": true, "kinetic_energy": "Te 44%, Ba 38%, Mn 17%"}, {"frequency_cm-1": 87, "symmetry": "Ag", "relative_intensity": null, "raman_active": true, "kinetic_energy": "Te 62%, Ba 36%"}, {"frequency_cm-1": 88, "symmetry": "B2g", "relative_intensity": null, "raman_active": true, "kinetic_energy": "Te 50%, Ba 48%"}, {"frequency_cm-1": 89, "symmetry": "B3u (∥ a)", "relative_intensity": 46, "raman_active": false, "kinetic_energy": "Ba 57%, Te 42%"}, {"frequency_cm-1": 90, "symmetry": "Ag", "relative_intensity": null, "raman_active": true, "kinetic_energy": "Ba 73%, Te 26%"}, {"frequency_cm-1": 92, "symmetry": "B1u (∥ c)", "relative_intensity": 4, "raman_active": false, "kinetic_energy": "Ba 82%"}, {"frequency_cm-1": 94, "symmetry": "B2u (∥ b)", "relative_intensity": 7, "raman_active": false, "kinetic_energy": "Te 52%, Ba 47%"}, {"frequency_cm-1": 95, "symmetry": "B1g", "relative_intensity": null, "raman_active": true, "kinetic_energy": "Te 55%, Ba 44%"}, {"frequency_cm-1": 95, "symmetry": "B1u (∥ c)", "relative_intensity": 3, "raman_active": false, "kinetic_energy": "Ba 53%, Te 43%"}, {"frequency_cm-1": 97, "symmetry": "B2g", "relative_intensity": null, "raman_active": true, "kinetic_energy": "Ba 74%, Te 25%"}, {"frequency_cm-1": 98, "symmetry": "Au", "relative_intensity": null, "raman_active": false, "kinetic_energy": "Te 53%, Ba 47%"}, {"frequency_cm-1": 100, "symmetry": "B1u (∥ c)", "relative_intensity": 31, "raman_active": false, "kinetic_energy": "Te 74%, Ba 26%"}, {"frequency_cm-1": 100, "symmetry": "B3g", "relative_intensity": null, "raman_active": true, "kinetic_energy": "Te 57%, Ba 42%"}, {"frequency_cm-1": 105, "symmetry": "B2u (∥ b)", "relative_intensity": 100, "raman_active": false, "kinetic_energy": "Ba 54%, Te 46%"}, {"frequency_cm-1": 106, "symmetry": "B1g", "relative_intensity": null, "raman_active": true, "kinetic_energy": "Ba 51%, Te 48%"}, {"frequency_cm-1": 106, "symmetry": "B2g", "relative_intensity": null, "raman_active": true, "kinetic_energy": "Te 72%, Ba 26%"}, {"frequency_cm-1": 108, "symmetry": "Ag", "relative_intensity": null, "raman_active": true, "kinetic_energy": "Te 54%, Ba 46%"}, {"frequency_cm-1": 108, "symmetry": "B3u (∥ a)", "relative_intensity": 42, "raman_active": false, "kinetic_energy": "Te 59%, Ba 41%"}, {"frequency_cm-1": 109, "symmetry": "Ag", "relative_intensity": null, "raman_active": true, "kinetic_energy": "Te 65%, Ba 35%"}, {"frequency_cm-1": 110, "symmetry": "B2g", "relative_intensity": null, "raman_active": true, "kinetic_energy": "Te 59%, Ba 40%"}, {"frequency_cm-1": 112, "symmetry": "B1u (∥ c)", "relative_intensity": 64, "raman_active": false, "kinetic_energy": "Te 64%, Ba 36%"}, {"frequency_cm-1": 115, "symmetry": "B3u (∥ a)", "relative_intensity": 0, "raman_active": false, "kinetic_energy": "Te 86%"}, {"frequency_cm-1": 117, "symmetry": "B1u (∥ c)", "relative_intensity": 0, "raman_active": false, "kinetic_energy": "Te 84%"}, {"frequency_cm-1": 118, "symmetry": "Ag", "relative_intensity": null, "raman_active": true, "kinetic_energy": "Te 87%"}, {"frequency_cm-1": 121, "symmetry": "B2g", "relative_intensity": null, "raman_active": true, "kinetic_energy": "Te 73%, Ba 23%"}, {"frequency_cm-1": 131, "symmetry": "B3u (∥ a)", "relative_intensity": 9, "raman_active": false, "kinetic_energy": "Te 52%, Ba 46%"}, {"frequency_cm-1": 170, "symmetry": "B2u (∥ b)", "relative_intensity": 97, "raman_active": false, "kinetic_energy": "Mn 69%, Te 31%", "motion": "stretches Mn–Te"}, {"frequency_cm-1": 170, "symmetry": "Au", "relative_intensity": null, "raman_active": false, "kinetic_energy": "Mn 68%, Te 31%", "motion": "stretches Mn–Te"}, {"frequency_cm-1": 171, "symmetry": "B1g", "relative_intensity": null, "raman_active": true, "kinetic_energy": "Mn 67%, Te 32%", "motion": "stretches Mn–Te"}, {"frequency_cm-1": 171, "symmetry": "B3g", "relative_intensity": null, "raman_active": true, "kinetic_energy": "Mn 67%, Te 32%", "motion": "stretches Mn–Te"}, {"frequency_cm-1": 184, "symmetry": "B3u (∥ a)", "relative_intensity": 0, "raman_active": false, "kinetic_energy": "Mn 75%, Te 25%", "motion": "stretches Mn–Te"}, {"frequency_cm-1": 184, "symmetry": "Ag", "relative_intensity": null, "raman_active": true, "kinetic_energy": "Mn 74%, Te 25%", "motion": "stretches Mn–Te"}, {"frequency_cm-1": 184, "symmetry": "B1u (∥ c)", "relative_intensity": 17, "raman_active": false, "kinetic_energy": "Mn 75%, Te 24%", "motion": "stretches Mn–Te"}, {"frequency_cm-1": 188, "symmetry": "B3u (∥ a)", "relative_intensity": 47, "raman_active": false, "kinetic_energy": "Mn 77%, Te 22%", "motion": "stretches Mn–Te"}, {"frequency_cm-1": 191, "symmetry": "B1u (∥ c)", "relative_intensity": 40, "raman_active": false, "kinetic_energy": "Mn 73%, Te 25%", "motion": "stretches Mn–Te"}, {"frequency_cm-1": 192, "symmetry": "B2g", "relative_intensity": null, "raman_active": true, "kinetic_energy": "Mn 74%, Te 25%", "motion": "stretches Mn–Te"}, {"frequency_cm-1": 194, "symmetry": "Ag", "relative_intensity": null, "raman_active": true, "kinetic_energy": "Mn 73%, Te 24%", "motion": "stretches Mn–Te"}, {"frequency_cm-1": 200, "symmetry": "B2g", "relative_intensity": null, "raman_active": true, "kinetic_energy": "Mn 66%, Te 31%", "motion": "stretches Mn–Te"}]}, "ground_state": {"method": "r²SCAN+rVV10", "program": "dft", "energy_above_hull_meV_per_atom": 0, "magnetic_order": "antiferromagnetic"}, "notes_on_the_results": {"notes": ["The field's k-mesh was a little too coarse. So HSE06's response is corrected by half of the change that PBEsol+U shows from that mesh to a converged one, since HSE06's electronic permittivity changed by about that share in our tests. Uncorrected, the mean electronic permittivity is 5.96. In our tests HSE06's electronic permittivity was 5% below the measured one in MnO, and 7 to 25% below PBEsol+U's in four oxides.", "The second strongest line, at 170 cm⁻¹, is 97% as strong as the strongest, so a small error could make them change places.", "The Born charges, as means over directions and each element's atoms, are 2.62 for Ba, 1.75 for Mn and −2.33 for Te. A line's dipole needn't follow from the mean Born charges, since their principal values run from 1.81 to 3.15 for Ba, from 1.40 to 2.14 for Mn and from −3.08 to −1.79 for Te.", "The remaining notes are on the crystal's structure and ground state.", "The ground state's band edges weren't searched for again with spin–orbit coupling, so its gap with that may be too wide."]}, "run_times": {"this_property": ["r²SCAN+rVV10 finite-difference Γ-point phonons with their ground state (48 atoms, 8 k-points, spin-polarised): 4.4 h on 16 vCPUs (AMD EPYC).", "r²SCAN+rVV10 single point with Berry-phase polarisation, 37 runs (48 atoms, 18 k-points, spin-polarised): 14 to 40 min each on 16 vCPUs (AMD EPYC), summing to 18 h.", "HSE06 single point (48 atoms, 4 k-points, spin-polarised): 3.5 min on 16 vCPUs (AMD EPYC).", "HSE06 DFPT permittivity and Born charges with their ground state (48 atoms, 4 k-points, spin-polarised): 8.3 h on 32 vCPUs (AMD EPYC).", "PBEsol+U single point, 2 runs (48 atoms, spin-polarised): 22 s (8 k-points) and 56 s (24 k-points) on 16 vCPUs (AMD EPYC).", "PBEsol+U single point with band energies, 2 runs (48 atoms, 24 k-points, spin-polarised): 67 s (bands at 5 k-points) and 2.8 min (bands at 39 k-points) on 16 vCPUs (AMD EPYC).", "PBEsol+U DFPT permittivity and Born charges with their ground state (48 atoms, 4 k-points, spin-polarised): 27 min on 16 vCPUs (AMD EPYC).", "PBEsol+U DFPT permittivity and Born charges with their ground state (48 atoms, 16 k-points, spin-polarised): 3.1 h on 32 vCPUs (Intel Xeon).", "Together these used 735 vCPU-hours."]}}